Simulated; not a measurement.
{"material": "amorphous SiO₂/largely crystalline HfO₂ with an oxide layer of 75% Rb and 25% Ta", "family": "dipole layers between amorphous silica and largely crystalline hafnia", "design": {"dopant": "Ta", "codopant": "Rb", "share": 75}, "added_cations_1e14_per_cm2": {"Rb": 5.44, "Ta": 1.81}, "method": "Learned potentials made this structure. NEP89 quenched the two films, and PET-MAD relaxed them, and then, with every mass set to 25 u, melted the middle of the stack at 5000 K, held it at 3200 K for 4.5 ps, cooled it to 1400 K in 9 ps and then to 100 K, and relaxed it. r²SCAN at 500 eV (PAW, Γ point, dipole correction) then relaxed it for up to 12 steps, towards 0.12 eV/Å. Atoms tagged 0 stayed where the potentials put them, and those tagged 2 moved as one body. The undoped stacks' and crystalline oxides' values were calculated beforehand in the DFT code, with the same PAW files. A threshold shift is the vacuum step of a blank, which is the same stack with a layer of HfO₂, less this stack's.", "check_against_measurements": "This method missed its check: for six elements, differences between mean shifts were 0.32 V off, where 0.25 was allowed and predicting no change gives 0.44. That supports a large change's direction, and not its size. The other quantities are unchecked. No measured shift was compared for Rb.", "limits": "There is no silicon channel, gate metal or fixed charge, and the layer was put at the interface by hand. The potentials have no explicit long-range electrostatics. PET-MAD's energies favour large dipoles more than r²SCAN's do, so it probably exaggerates differences between layers. The slab's free faces can set its gap. The melt's height is fixed by an assumed volume for each oxide, which the added thickness mostly repeats.", "note": "This is one small glass. Its step scatters from glass to glass by 0.6 to 1.2 V, depending on the layer, so only the mean of many is a prediction. A state's shares are as the DFT code divides it among the atoms, and another division would give other shares.", "zero_of_the_shifts": "The blank only adds HfO₂ to HfO₂, which should shift nothing, yet its vacuum step lies 0.26 ± 0.05 V from that of the stack with no layer, for an unknown cause. So the zero of these shifts is unsure by about that much, and those from the blank were mostly more negative than the measured ones.", "threshold_shift_of_all_cells_V": {"mean": -1.514, "standard_error": 0.102, "cells": 122, "mean_from_the_stack_with_no_layer": -1.242}, "r2SCAN": {"vacuum_step_hafnia_less_silica_eV": 0.017, "slab_gap_eV": 3.687, "highest_filled_state_shares": {"Si": 0.0, "O": 0.91, "Hf": 0.05, "Rb": 0.04, "Ta": 0.0}, "lowest_empty_state_shares": {"Si": 0.0, "O": 0.89, "Hf": 0.07, "Rb": 0.03, "Ta": 0.01}, "threshold_shift_V": -1.643, "largest_force_left_eV_per_angstrom": 0.387, "dopants": {"Rb": {"effective_coordination_number": 5.88, "oxygen_bond_angstrom": 2.947, "share_of_its_oxygens_on_Si": 0.44, "share_of_its_oxygens_on_Hf": 0.56}, "Ta": {"effective_coordination_number": 6.0, "oxygen_bond_angstrom": 1.997, "share_of_its_oxygens_on_Si": 0.08, "share_of_its_oxygens_on_Hf": 0.92}}, "Si_O_Si_bridges": 45, "oxygens_on_one_Si": 4, "O_O_bonds": 1}, "structure_from_the_learned_potentials": {"cell_angstrom": [10.5, 10.5, 30.0], "elements": "Si Si O O Si O O Si O Si Si Si O O O O Si Si O O O O Si O O O O O Si O Si O O O O O Si O Si O Si O O O O O O O O O Si O Si Si Si Si O Si O O O O O Si Si O O O O O O Si O O O O O O Hf O O O O O Hf O O Hf O Hf O O Hf O O O Hf Hf O Hf Hf O O Hf O O O O Hf Hf O Hf Hf Hf O O O O Hf O O O O O O O Hf O Hf Hf O O Hf O O O O Hf Hf Hf O Hf O O Rb Ta O O O Rb O Rb Rb Rb O Rb Ta O O O", "tags": "1001111011100101110100101010010110101001110001111110100011100001001110101122122121122222211111211212222112122221212111122211111121222121212111221111111111111111", "positions_angstrom": [[7.327, 4.569, 13.11], [10.06, 7.42, 6.524], [2.42, 7.739, 7.662], [3.71, 8.125, 9.975], [0.405, 0.223, 13.901], [9.966, 2.527, 11.299], [6.225, 5.834, 10.125], [6.4, 3.985, 7.07], [4.047, 9.093, 12.471], [2.474, 1.563, 12.097], [8.364, 2.511, 11.504], [7.18, 6.887, 6.218], [9.618, 8.591, 7.576], [4.045, 1.304, 12.341], [2.889, 2.609, 8.586], [0.659, 9.278, 9.979], [0.688, 3.446, 10.713], [7.52, 4.962, 9.684], [6.654, 5.325, 6.128], [0.318, 4.992, 11.197], [2.307, 5.9, 5.867], [6.117, 7.909, 5.487], [5.082, 5.299, 11.156], [0.992, 3.598, 7.06], [4.183, 4.303, 10.229], [8.722, 7.001, 5.658], [9.904, 7.503, 11.525], [6.251, 1.048, 8.634], [8.091, 9.01, 7.94], [7.66, 7.418, 16.827], [3.432, 8.661, 8.512], [2.043, 0.699, 10.799], [1.678, 1.166, 13.431], [0.709, 1.144, 8.508], [5.841, 4.624, 12.407], [4.889, 4.062, 7.64], [9.518, 5.978, 11.254], [2.571, 5.163, 8.341], [4.986, 8.916, 6.112], [1.909, 7.79, 11.842], [1.513, 0.055, 9.434], [0.186, 9.684, 12.614], [0.806, 8.001, 5.62], [0.138, 6.085, 7.285], [6.625, 2.439, 6.489], [5.642, 10.291, 10.915], [7.814, 1.124, 10.933], [8.431, 5.561, 12.381], [7.683, 3.661, 10.6], [8.821, 5.899, 9.794], [3.495, 7.916, 11.548], [2.778, 10.134, 8.505], [0.555, 8.63, 11.487], [1.266, 2.675, 8.395], [3.678, 4.028, 8.706], [6.469, 0.862, 7.009], [4.172, 6.463, 11.836], [5.017, 10.45, 12.448], [7.403, 5.946, 19.103], [7.447, 4.266, 8.269], [7.717, 10.283, 6.953], [4.834, 8.659, 7.718], [3.55, 8.438, 5.425], [6.84, 0.264, 9.972], [1.484, 5.181, 7.115], [7.299, 7.582, 7.703], [2.003, 3.089, 11.671], [7.754, 9.514, 9.435], [9.586, 0.988, 14.234], [5.354, 0.035, 6.084], [5.977, 10.452, 13.68], [2.321, 7.546, 6.048], [4.212, 9.504, 19.162], [8.064, 4.034, 17.169], [3.677, 4.324, 24.524], [6.122, 7.818, 24.571], [2.497, 0.379, 17.276], [6.442, 6.066, 22.759], [7.559, 0.819, 23.039], [9.666, 5.767, 18.034], [3.721, 6.063, 22.563], [1.973, 7.794, 20.963], [4.582, 6.843, 19.353], [8.976, 9.566, 22.562], [7.559, 4.318, 23.045], [8.93, 7.819, 24.52], [3.676, 0.819, 24.514], [2.31, 7.816, 23.041], [6.117, 0.814, 24.564], [0.939, 6.418, 16.965], [4.81, 0.799, 20.839], [1.897, 2.463, 18.896], [0.171, 9.39, 20.696], [6.802, 7.926, 20.886], [8.923, 0.821, 24.516], [6.878, 10.246, 18.539], [8.362, 5.703, 16.168], [10.224, 6.066, 24.148], [0.909, 9.811, 15.159], [2.31, 4.318, 23.045], [4.975, 9.564, 24.143], [6.441, 2.569, 22.757], [1.196, 9.567, 22.761], [5.95, 5.991, 20.515], [2.078, 0.951, 20.979], [6.121, 4.314, 24.575], [1.765, 6.153, 18.869], [8.969, 2.572, 22.563], [4.973, 6.065, 24.151], [2.307, 0.818, 23.043], [3.72, 2.574, 22.564], [0.808, 5.93, 20.582], [7.562, 7.816, 23.045], [5.753, 2.549, 20.424], [1.191, 6.066, 22.754], [7.38, 4.246, 20.91], [9.958, 4.475, 20.384], [9.947, 7.428, 20.37], [0.731, 2.602, 20.408], [8.928, 4.324, 24.521], [3.723, 9.564, 22.558], [1.19, 2.567, 22.754], [10.079, 0.839, 20.602], [10.233, 8.206, 17.389], [4.885, 4.321, 20.495], [9.981, 0.391, 17.486], [3.2, 0.919, 19.237], [9.712, 2.658, 18.876], [10.222, 9.566, 24.15], [2.945, 7.926, 19.109], [0.872, 7.814, 24.571], [0.866, 0.818, 24.572], [4.972, 2.567, 24.15], [7.352, 0.791, 20.915], [0.87, 4.314, 24.571], [1.914, 4.27, 21.032], [3.679, 7.817, 24.513], [6.014, 9.783, 20.251], [10.221, 2.567, 24.148], [8.687, 7.616, 18.625], [7.263, 2.583, 19.033], [8.595, 0.871, 19.129], [6.446, 9.565, 22.751], [8.969, 6.069, 22.562], [4.954, 9.414, 16.369], [8.451, 4.161, 19.118], [10.094, 6.084, 15.369], [2.075, 5.141, 16.151], [1.404, 9.529, 19.144], [8.295, 8.898, 14.362], [4.654, 2.149, 18.766], [0.666, 2.744, 16.424], [7.355, 1.832, 15.567], [1.932, 5.36, 13.6], [2.309, 8.042, 17.126], [4.057, 4.494, 17.758], [0.949, 9.79, 17.115], [9.012, 9.406, 19.517], [7.206, 5.015, 14.619], [7.874, 3.017, 12.973]]}, "structure_after_r2SCAN": {"cell_angstrom": [10.5, 10.5, 30.0], "elements": "Si Si O O Si O O Si O Si Si Si O O O O Si Si O O O O Si O O O O O Si O Si O O O O O Si O Si O Si O O O O O O O O O Si O Si Si Si Si O Si O O O O O Si Si O O O O O O Si O O O O O O Hf O O O O O Hf O O Hf O Hf O O Hf O O O Hf Hf O Hf Hf O O Hf O O O O Hf Hf O Hf Hf Hf O O O O Hf O O O O O O O Hf O Hf Hf O O Hf O O O O Hf Hf Hf O Hf O O Rb Ta O O O Rb O Rb Rb Rb O Rb Ta O O O", "tags": "1001111011100101110100101010010110101001110001111110100011100001001110101122122121122222211111211212222112122221212111122211111121222121212111221111111111111111", "positions_angstrom": [[7.345, 4.561, 13.098], [10.06, 7.42, 6.524], [2.42, 7.739, 7.662], [3.724, 8.106, 9.964], [0.404, 0.133, 13.849], [9.978, 2.481, 11.28], [6.24, 5.827, 10.128], [6.4, 3.985, 7.07], [4.035, 9.073, 12.462], [2.474, 1.526, 12.097], [8.377, 2.496, 11.494], [7.18, 6.887, 6.218], [9.618, 8.591, 7.576], [4.042, 1.276, 12.373], [2.889, 2.609, 8.586], [0.666, 9.251, 9.931], [0.693, 3.416, 10.714], [7.533, 4.958, 9.681], [6.654, 5.325, 6.128], [0.318, 4.964, 11.176], [2.307, 5.9, 5.867], [6.117, 7.909, 5.487], [5.097, 5.287, 11.152], [0.992, 3.598, 7.06], [4.19, 4.295, 10.228], [8.722, 7.001, 5.658], [9.904, 7.483, 11.496], [6.251, 1.048, 8.634], [8.091, 9.01, 7.94], [7.781, 7.291, 16.847], [3.432, 8.661, 8.512], [2.055, 0.656, 10.802], [1.655, 1.123, 13.421], [0.709, 1.144, 8.508], [5.857, 4.6, 12.398], [4.889, 4.062, 7.64], [9.525, 5.958, 11.227], [2.571, 5.163, 8.341], [4.986, 8.916, 6.112], [1.91, 7.762, 11.804], [1.512, 0.047, 9.427], [0.174, 9.672, 12.527], [0.806, 8.001, 5.62], [0.138, 6.085, 7.285], [6.625, 2.439, 6.489], [5.619, 10.287, 10.901], [7.799, 1.119, 10.933], [8.428, 5.564, 12.356], [7.721, 3.655, 10.589], [8.836, 5.891, 9.765], [3.499, 7.894, 11.533], [2.778, 10.134, 8.505], [0.563, 8.597, 11.43], [1.266, 2.675, 8.395], [3.678, 4.028, 8.706], [6.469, 0.862, 7.009], [4.184, 6.447, 11.833], [5.014, 10.422, 12.441], [7.522, 5.714, 19.033], [7.447, 4.266, 8.269], [7.717, 10.283, 6.953], [4.834, 8.659, 7.718], [3.55, 8.438, 5.425], [6.828, 0.257, 9.97], [1.484, 5.181, 7.115], [7.299, 7.582, 7.703], [2.008, 3.049, 11.662], [7.75, 9.512, 9.435], [9.589, 0.87, 14.234], [5.354, 0.035, 6.084], [6.002, 10.38, 13.65], [2.321, 7.546, 6.048], [4.364, 9.243, 19.117], [8.251, 3.842, 17.048], [3.992, 4.121, 24.45], [6.437, 7.615, 24.498], [2.578, 0.15, 17.132], [6.757, 5.863, 22.686], [7.874, 0.615, 22.966], [9.759, 5.593, 17.978], [4.036, 5.86, 22.49], [2.236, 7.593, 20.888], [4.739, 6.568, 19.245], [9.291, 9.363, 22.489], [7.874, 4.114, 22.972], [9.245, 7.616, 24.447], [3.991, 0.616, 24.441], [2.625, 7.612, 22.968], [6.432, 0.611, 24.491], [1.055, 6.195, 16.909], [4.821, 0.813, 20.399], [2.078, 2.239, 18.87], [0.352, 9.259, 20.689], [7.025, 7.752, 20.64], [9.238, 0.617, 24.442], [7.077, 9.969, 18.414], [8.469, 5.592, 16.137], [10.539, 5.863, 24.075], [0.932, 9.637, 15.041], [2.626, 4.114, 22.972], [5.29, 9.361, 24.069], [6.756, 2.365, 22.684], [1.511, 9.364, 22.688], [6.101, 5.81, 20.438], [2.129, 0.584, 20.918], [6.436, 4.11, 24.501], [1.878, 5.947, 18.819], [9.284, 2.368, 22.49], [5.288, 5.862, 24.077], [2.622, 0.615, 22.97], [4.035, 2.371, 22.491], [0.982, 5.76, 20.59], [7.877, 7.613, 22.971], [6.173, 2.486, 20.53], [1.506, 5.863, 22.681], [7.641, 4.044, 20.865], [10.162, 4.302, 20.264], [10.172, 7.279, 20.315], [0.87, 2.454, 20.374], [9.243, 4.121, 24.447], [4.038, 9.361, 22.485], [1.505, 2.364, 22.68], [10.188, 0.706, 20.521], [10.359, 8.017, 17.388], [5.121, 4.086, 20.331], [10.107, 0.188, 17.412], [3.025, 0.48, 19.112], [9.9, 2.474, 18.775], [10.538, 9.362, 24.077], [3.1, 7.64, 19.021], [1.187, 7.611, 24.497], [1.181, 0.615, 24.499], [5.287, 2.364, 24.076], [7.41, 0.598, 20.826], [1.186, 4.111, 24.498], [2.097, 4.073, 20.969], [3.994, 7.614, 24.44], [6.207, 9.552, 20.068], [10.536, 2.364, 24.074], [8.787, 7.469, 18.644], [7.417, 2.421, 18.94], [8.791, 0.682, 19.013], [6.761, 9.362, 22.678], [9.284, 5.865, 22.489], [5.066, 9.128, 16.248], [8.666, 4.0, 18.977], [10.183, 5.963, 15.315], [2.184, 4.907, 16.128], [1.57, 9.326, 19.039], [8.287, 8.718, 14.1], [4.953, 1.47, 19.052], [0.712, 2.537, 16.267], [7.353, 1.69, 15.452], [1.97, 5.29, 13.558], [2.414, 7.829, 17.022], [4.053, 4.051, 17.824], [1.016, 9.527, 16.973], [9.189, 9.26, 19.529], [7.244, 5.025, 14.605], [7.911, 3.016, 12.969]]}, "run_times": ["melt and quench of 2 cells with the learned potential PET-MAD, 64 runs (160 atoms): 2,483 to 6,581 s each on 4 vCPUs (AMD EPYC, Intel Xeon).", "r²SCAN relaxation, 122 runs (160 atoms): 119 to 1,539 s each on 16 vCPUs (AMD EPYC, Intel Xeon).", "HSE06 single point, 3 runs (160 atoms): 380 to 467 s each on 16 vCPUs (AMD EPYC)."]}